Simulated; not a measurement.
{"formula": "RbLaMgCl6", "space_group": "P-31c", "property": "orbital make-up of the electronic states", "method": {"name": "r²SCAN+rVV10, with Löwdin's projections of the states", "program": "our DFT code", "known_error": "In our tests on 61 crystals, our DFT code and VASP agreed within 0.05 eV on a centre and 1 point on a share nine times in ten, but another choice of orbitals often changes a share by 10 to 60% of itself, and typically moves a centre by 0.1 eV, or by 0.3 for an early metal's d and 0.7 for a metal's p."}, "notes": ["Our DFT code projects the states on free atoms' orbitals, made orthogonal by Löwdin's method, and our own script averages over energy, so counts and shares are approximate.", "A shell's centre is the mean energy of the middle 80% of its filled states, over all its element's atoms, and its marks are the means around their 10% and 90% points. Its count includes its share of the bonds, so a formally empty shell has one too.", "Energies are from the valence-band top, and states are counted down to −12 eV, or −17 for Rb 4p, La 5d and Cl 3p. A shell may have gaps between its marks, so its centre is a mean and needn't be a level. Weight in a distant band can pull a mark far out, and the centre too.", "The shares of the highest filled and the lowest empty state are means over any states that are degenerate with them. Those within 0.3 eV can differ, since a flatter band nearby can outweigh that state.", "The rest of the states lies in shells that aren't named, such as most elements' outer s, or in no orbital, as between the atoms. Most metals' empty p shells aren't projected on, so their neighbours' counts and shares take in part of that weight.", "The d shell of La is wide enough to take in part of the neighbours' states, so its weight in the filled states can be too high.", "The f shell of La is empty in the free atom, so its count is mixed in from other states, and its weight in the filled states depends much on the projection.", "r²SCAN puts the empty f levels of La too low, so their share of the lowest empty states can be too high.", "These states are calculated without spin–orbit coupling, which would split Rb 4p.", "The remaining notes are on the crystal's structure and ground state.", "The gap of a halide in r²SCAN+rVV10 is typically 25 to 35% too narrow, by our tests."], "values": {"filled_shells": {"Rb 4p": {"electrons_per_atom": 6.0, "centre_eV": -7.92, "lower_mark_eV": -7.9, "upper_mark_eV": -7.9}, "La 5d": {"electrons_per_atom": 1.5, "centre_eV": null, "lower_mark_eV": null, "upper_mark_eV": -0.5}, "La 4f": {"electrons_per_atom": 0.2, "centre_eV": -0.47, "lower_mark_eV": -1.5, "upper_mark_eV": -0.1}, "Cl 3p": {"electrons_per_atom": 5.6, "centre_eV": -0.84, "lower_mark_eV": -2.0, "upper_mark_eV": -0.1}}, "shares_within_0.3_eV_of_the_valence_band_top_percent": {"Cl 3p": 97, "La 4f": 1, "La 5d": 1, "the rest": 1}, "shares_within_0.3_eV_of_the_conduction_band_bottom_percent": {"La 4f": 97, "Cl 3p": 1, "La 5d": 1, "the rest": 1}, "shares_of_the_highest_filled_state_percent": {"Cl 3p": 97, "La 4f": 2, "the rest": 1}, "shares_of_the_lowest_empty_state_percent": {"La 4f": 99, "the rest": 1}}, "structure": {"cell": {"a": 6.974, "c": 13.577}, "sites": [["Rb", "2b", 0, 0, 0], ["La", "2c", "1/3", "2/3", 0.25], ["Mg", "2d", "2/3", "1/3", 0.25], ["Cl", "12i", 0.0301, 0.3882, 0.6408]], "relaxed_in": "r²SCAN+rVV10", "starting_structure": "a calculated one from the Alexandria database"}, "ground_state": {"method": "r²SCAN+rVV10", "program": "our DFT code", "energy_above_hull_meV_per_atom": 83, "magnetic_order": "none"}, "notes_on_the_results": {"notes": ["Part of La 5d lies far down, among the s bands, which pull its lower mark down to −13.1 eV, and can pull its centre too, which comes out at −3.01 eV, so neither is given as a value.", "The highest energy at which Rb 4p holds most of the states is −7.90 eV, and the next band begins 5.20 eV above that."]}, "run_times": {"this_property": ["Our DFT code, r²SCAN+rVV10 single point with density of states (18 atoms, 48 k-points, 324-point k-mesh for the density of states): 31 s on 16 vCPUs (Intel Xeon)."]}}